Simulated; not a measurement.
{"formula": "CaSn(BO3)2", "space_group": "R-3", "property": "point defect", "of": {"defect": "F on O's site"}, "method": {"name": "r²SCAN supercell at one k-point, searched from several starting structures in PBEsol, corrected for its size, and set against HSE06's band edges", "program": "VASP 6.6.1, with our DFT code for the band edges and the permittivity, and pydefect 0.10.1 for the correction"}, "notes": ["Charges from +1 to −1 were calculated, in a supercell of 80 atoms whose images lie 9.7 Å apart. There, at one mean-value k-point, away from Γ, VASP relaxed eleven defect structures with PBEsol, and then, with r²SCAN, the best at each charge that the defect held. A relaxation stops, often at its first step in the second functional, once it is predicted to gain under 4 meV more in the first or 8 meV in the second, and that gain is counted. One that runs out of steps may have up to 50 meV left. The size correction (after Kumagai and Oba) uses a static permittivity of 7.6 to 9.0 by axis.", "The remaining notes are on the crystal's structure and ground state.", "The gap in r²SCAN is typically 20 to 30% too narrow, by our tests."], "caution": "Some of these results are doubtful; see the notes after them.", "structure": {"cell": {"a": 4.868, "c": 16.104}, "sites": [["Ca", "3a", 0, 0, 0], ["Sn", "3b", 0, 0, 0.5], ["B", "6c", 0, 0, 0.2396], ["O", "18f", 0.0292, 0.7331, 0.2419]], "relaxed_in": "r²SCAN", "starting_structure": "a measured one from the Crystallography Open Database"}, "values": {"host_band_gap_eV": 5.88, "stable_charges": [1, -1], "transition_levels": [{"charges": "+1/-1", "above_valence_band_eV": 4.37, "below_conduction_band_eV": 1.51}], "formation_energy_with_fermi_level_at_valence_band_top_eV": {"+1": -2.0, "0": 2.52, "-1": 6.74}, "formation_energy_with_fermi_level_in_mid_gap_eV": 0.94, "growth_for_these_energies": {"favours_the_defect": "most", "chemical_potentials_from_elements_at_0_K_eV": {"F": -3.83, "O": -2.76}, "in_equilibrium_with": ["solid SnO₂ from the Materials Project", "solid CaF₂ from the Materials Project", "solid Ca₂B₆O₁₁ from the Materials Project", "solid Sn₃B₄O₉ from OQMD"]}, "capture_of_a_carrier": {"charge_before": -1, "captures": "hole", "zero_phonon_line_eV": 4.22, "relaxation_energy_eV": 1.45, "mean_phonon_energy_meV": 64, "huang_rhys_factor": 22.5, "classical_barrier_to_nonradiative_capture_eV": 1.33, "emission_peak_if_radiative_eV": 2.78, "emission_width_at_300_K_eV": 0.78}}, "ground_state": {"method": "r²SCAN", "program": "our DFT code", "energy_above_hull_meV_per_atom": 0, "magnetic_order": "none"}, "notes_on_the_results": {"notes": ["Aligned by the mean electrostatic potential, HSE06's valence-band top lies 0.85 eV below r²SCAN's, and its conduction-band bottom 0.27 eV above r²SCAN's, whose gap is 4.75 eV with the supercell's settings. These values leave out spin–orbit coupling, which hardly changes the ground state's gap. Unless it is said below, a deep level stays put while those edges move, so its depth changes by that edge's shift.", "The level (+1/−1) takes more than one electron at once (negative U), and there the charge 0 lies 0.15 eV higher.", "At a charge of +1, it has 1 B at 1.46 Å, where O had 1 B at 1.38 Å and 1 Sn at 2.06 Å (of which 1 Sn is now 2.36 Å away). At a charge of −1, it has 1 B at 1.39 Å, where O had 1 B at 1.38 Å and 1 Sn at 2.06 Å (of which 1 Sn is now 2.85 Å away), and lies 1.0 Å off the site.", "At a charge of −1 the defect can capture a hole from the valence-band top, which frees 4.22 eV. The atoms then move, by 3.5 amu^½ Å in mass-weighted distance, and give 1.45 eV to phonons, so the emission peaks at 2.78 eV. Of that relaxation, 0.39 eV is the correction for the cell's size, mostly for the ions' polarisation beyond it. The motion and its forces are only those within the cell. By the forces that set off that motion, the phonons' mean energy is 64 meV, and so the Huang–Rhys factor is 23. That makes the band 0.72 eV wide at half its height in the cold, and 0.78 eV at 300 K. The two states' parabolas cross 1.3 eV up, which is the classical barrier to capture without light. Any error in HSE06's gap passes into these energies. This capture is at the level (0/−1), 4.22 eV above the valence-band top and 1.66 eV below the conduction-band bottom. That isn't among the levels above, since the state at a charge of 0 misses being stable by 0.15 eV where it comes nearest. In that state, with one unpaired electron and 48% of the atoms' spin on one Sn, it has 1 B at 1.41 Å, where O had 1 B at 1.38 Å and 1 Sn at 2.06 Å (of which 1 Sn is now 2.77 Å away), and lies 0.7 Å off the site. Stiff modes rule the phonons' mean energy, so the Huang–Rhys factor is a lower bound. The hole is taken from its band's edge, though by this method it first traps itself in this crystal, by 0.75 eV, which would lower the zero-phonon line by as much. In our tests in GaN, this method's emission peaks were 0.15 to 0.9 eV too low.", "F₂ and O₂ are taken as no richer than at 1000 K and 1 bar, and all else is at 0 K. With the Fermi level less than 2.00 eV above the valence-band top its energy is below zero, so it would form until it had pushed the Fermi level back.", "Only the nearest neighbours are listed, so longer bonds may be left out. HSE06 often makes so wide a gap too narrow, by a few tenths of an eV or, in the widest, by over 2 eV, so levels may lie further from one edge or both than is given, and one just inside the true gap may be missed. The edges' error also passes into the formation energies of charged states, and of those with a shallow or localised carrier."], "on_the_method": {"known_error": "Twenty donors' levels were 0.15 eV from measured ones on average, but the seven deeper than 0.1 eV were 0.4 off and the worst 1.4; formation energies were 0.5 eV off for Schottky and Frenkel pairs, nearly all in halides, and a like calculation of neutral oxygen vacancies was 0.8 eV off."}}, "run_times": {"this_property": ["Our DFT code, r²SCAN single point (10 atoms, 98 k-points): 6 s on 4 vCPUs (AMD EPYC).", "Our DFT code, HSE06 single point (10 atoms, 4×4×4 k-mesh): 11 s on 16 vCPUs (AMD EPYC).", "Our DFT code, r²SCAN single point with band energies (10 atoms, 196 k-points, bands at 4 k-points): 8 s on 4 vCPUs (AMD EPYC).", "Our DFT code, r²SCAN DFPT Γ-point phonons, permittivity and Born charges with their ground state (10 atoms, 98 k-points, further k-points of its own for the field's response): 12 s on 16 vCPUs (AMD EPYC).", "pydefect, finite-size charge corrections, 11 runs: 2 to 3 s each on 4 vCPUs (Intel Xeon), summing to 26 s.", "Its runs, timed or not, include those on the perfect crystal, and any on an element, but not those behind its hull of competing phases."]}}